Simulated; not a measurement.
{"conductor": "Nb (bcc)", "boundary": "Σ13 (431)[-111] symmetric tilt boundary", "disorientation_deg": 27.8, "series": ["The resistance of grain boundaries in Nb (bcc): symmetric tilt about [-111]", "The resistance of the Σ13 (431)[-111] symmetric tilt boundary in cubic conductors"], "method": "Landauer transmission at zero bias between two semi-infinite perfect crystals, from plane-wave PAW DFT in our DFT code, in r²SCAN, PBEsol and LAK (the meta-GGA of Lebeda, Aschebrock and Kümmel), all on one structure. The junction's potential comes from a slab of 85 atoms, with about 15 Å or more of each crystal, k-points that span 38 Å or more, a Gaussian smearing of 0.1 eV and no search for lower electronic states. Each crystal's potential comes from a bulk run of its own. The plane waves fade out smoothly around 330 eV in r²SCAN, 300 eV in PBEsol and 570 eV in LAK. The conductance per area, G, is averaged over the electrons' energies at 300 K, with the atoms at rest, and is summed over 525 inequivalent k-points in r²SCAN, which the program refined. With G₁ and G₂ the perfect crystals' ballistic conductances, the specific resistance is 1/G − (1/G₁ + 1/G₂)/2, a formula that takes the arriving electrons' directions to be randomised. 1 fΩ m² is 10⁻¹⁵ Ω m². In r²SCAN, PBEsol and LAK we left out the program's second self-consistent run, at 300 K and on refined k-points.", "structure_found_by": "The clean boundary is flat, ordered and at 0 K. 4,787 trials on interatomic potentials, ranked by the learned potential PET-MAD, proposed its forms. r²SCAN relaxed the best in a periodic bicrystal, whose boundaries are about 14 Å apart, and this is the lowest that ended soundly, or the simplest that ties with it. It was then set between two perfect crystals at r²SCAN's lattice, which were held at the offset of that bicrystal's grains, and r²SCAN relaxed the 25 Å between them again, in a slab with about 7 Å or more of each.", "tests": "On 15 ordered grain boundaries in 11 conductors, 25 Å of each crystal in the slab changed the resistance by at most 0.5%. Relaxing a region about 10 Å thicker around each of those boundaries changed its resistance by at most 2%. As a second code, SIESTA with TBtrans repeated 200 of our smaller ordered boundaries in PBEsol, on the same structures and by the same formula. Of those, 95 had a guest, and 183 were drawn at random. It gave no result on 2 more. Our DFT code's whole resistance differed from SIESTA's by a median 1.3%, and by at most 20%.", "lab_check": "This method missed its lab check. As a share of what measured polycrystals show for each boundary crossed, which is itself uncertain by up to twofold, the median resistance of clean coincidence boundaries was about 90% in Al, 20% in Cu and 20% in Ni. Against less certain measurements it was about 50% in Au and 80% in Mo. Aluminium's coherent twin resisted 9 times as much as in its one measurement, in each of two programs. Earlier studies by this method missed too, as real boundaries in bulk metals resisted more than the calculated ones.", "results": {"r²SCAN": {"specific_resistance_fOhm_m2": 0.557, "conductance_per_fOhm_m2": 0.9171, "perfect_crystal's_ballistic_conductance_per_fOhm_m2": 1.87, "percent_of_channels_reflected": 51.1, "program's_estimate_of_the_k_sum's_error_in_the_conductance_percent": 0.8}, "PBEsol": {"specific_resistance_fOhm_m2": 0.537, "conductance_per_fOhm_m2": 0.939, "perfect_crystal's_ballistic_conductance_per_fOhm_m2": 1.89, "percent_of_channels_reflected": 50.4, "program's_estimate_of_the_k_sum's_error_in_the_conductance_percent": 0.8}, "LAK": {"specific_resistance_fOhm_m2": 0.578, "conductance_per_fOhm_m2": 0.893, "perfect_crystal's_ballistic_conductance_per_fOhm_m2": 1.85, "percent_of_channels_reflected": 51.6, "program's_estimate_of_the_k_sum's_error_in_the_conductance_percent": 0.8}}, "range_across_methods_as_percent_of_their_mean": 7.4, "resistivity_that_one_such_boundary_across_a_line_every_10_nm_would_add_uOhm_cm": {"r²SCAN": 5.57, "PBEsol": 5.37, "LAK": 5.78}, "copper_calculated_likewise": {"boundary": "Σ5 (210)[001] symmetric tilt boundary", "specific_resistance_fOhm_m2": {"r²SCAN": 0.142, "PBEsol": 0.14, "LAK": 0.146}, "this_boundary's_over_that": {"r²SCAN": 3.9, "PBEsol": 3.8, "LAK": 4.0}}, "the_boundary": {"about": "In r²SCAN, for the clean boundary in the periodic bicrystal. A bond joins atoms within 3.99 Å. An atom is disturbed if its neighbours lie, as a root mean square, over a tenth of the shortest bond from their places in either grain. The grains are distorted even in their middles, so the bicrystal's two boundaries interact. ", "lattice_constants_A": [3.303, 3.303, 3.303], "energy_J_m2": 1.034, "excess_volume_A3_per_A2": 0.09, "repeat's_area_A2": 27.8, "the_boundary's_plane_is": "no mirror or glide plane", "disturbed_atoms_per_nm2": 28.8, "net_bonds_missing_per_nm2": 0.0, "shortest_distances_A": {"bicrystal": {"Nb–Nb": 2.54}, "bulk": {"Nb–Nb": 2.86}}}, "its_electrons": {"method": "r²SCAN", "percent_reflected_at_0.15_eV_below_the_Fermi_level_at_it_and_0.15_eV_above": [53, 51, 49], "least_and_most_Bader_charge_e": {"between_the_crystals": {"Nb": [-0.14, 0.11]}, "in_the_lower_crystal": {"Nb": -0.01}}}, "structure": {"repeat_in_the_plane_A": [[2.8609, 0.0, 0.0], [0.9536, 9.725, 0.0]], "lower_crystal": {"fills_the_heights_below_A": 0.768, "vectors_A": [[2.8609, 0.0, 0.0], [0.9536, 9.725, 0.0], [-0.9536, 2.6183, 0.6479]], "atoms_A": [["Nb", 1.094, 5.667, 6.923]]}, "atoms_between_A": [["Nb", 2.993, 1.545, 1.086], ["Nb", 2.058, 4.175, 1.731], ["Nb", 1.098, 6.799, 2.389], ["Nb", 3.009, 9.407, 3.052], ["Nb", 1.102, 2.294, 3.678], ["Nb", 3.011, 4.922, 4.316], ["Nb", 2.046, 7.535, 5.004], ["Nb", 0.148, 0.431, 5.641], ["Nb", 2.057, 3.044, 6.249], ["Nb", 1.108, 5.667, 6.911], ["Nb", 3.0, 8.298, 7.614], ["Nb", 1.119, 1.219, 8.215], ["Nb", 3.02, 3.803, 8.807], ["Nb", 2.064, 6.41, 9.541], ["Nb", 1.055, 9.014, 10.144], ["Nb", 2.108, 2.034, 10.856], ["Nb", 1.244, 4.66, 11.378], ["Nb", 2.944, 6.993, 12.36], ["Nb", 1.883, 9.676, 12.473], ["Nb", 0.412, 3.324, 13.373], ["Nb", 1.885, 1.094, 14.559], ["Nb", 0.887, 8.192, 14.79], ["Nb", 1.74, 5.62, 14.961], ["Nb", 2.691, 3.059, 16.145], ["Nb", 0.842, 0.284, 16.967], ["Nb", 2.765, 7.366, 17.298], ["Nb", 0.795, 4.875, 17.882], ["Nb", 1.778, 2.28, 18.731], ["Nb", 3.725, 9.293, 19.381], ["Nb", 1.784, 6.656, 19.905], ["Nb", 2.702, 4.1, 20.607], ["Nb", 0.831, 1.493, 21.31], ["Nb", 2.747, 8.553, 21.894], ["Nb", 0.81, 5.932, 22.531], ["Nb", 1.758, 3.332, 23.231], ["Nb", 2.733, 0.707, 23.865], ["Nb", 1.773, 7.807, 24.481], ["Nb", 2.718, 5.191, 25.146], ["Nb", 0.799, 2.564, 25.819]], "upper_crystal": {"fills_the_heights_above_A": 26.121, "vectors_A": [[-2.8609, 0.0, 0.0], [-0.9536, -9.725, 0.0], [0.9536, -2.6183, 0.6479]], "atoms_A": [["Nb", 2.72, 4.058, 20.614]]}}, "run_times": ["r²SCAN relaxation between two leads, in our DFT code (61 atoms): 127 s on 32 vCPUs (AMD EPYC).", "r²SCAN transmission in our DFT code (85 atoms): 60 s on one H100.", "PBEsol transmission in our DFT code (85 atoms): 64 s on one H100.", "LAK transmission in our DFT code (85 atoms): 74 s on one H100."]}